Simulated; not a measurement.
{"material": "amorphous Ti₀.₆Y₀.₄O₁.₈ on GaN", "family": "amorphous insulators on GaN and silicon carbide", "design": {"channel": "GaN", "host": "Ti", "guest": "Y", "share": 0.4, "nitrogen": 0}, "what": "one periodic stack of amorphous Ti₀.₆Y₀.₄O₁.₈ and GaN(0001), with two interfaces", "formula": "Ga120Ti24Y16H18N120O81", "method": "Quenched from the melt with the learned potential PET-MAD, and partly relaxed in r²SCAN with the channel's inner planes held. The barriers use this stack's line-up, HSE06 edges for the channel, and dielectric-dependent PBE0 edges for the vibrating glass. The channel is two mirrored halves, whose backs are capped with hydrogen and face each other across a gap.", "check_against_measurements": {"summary": "Barriers for holes were compared with 18 photoemission values from three groups, mostly of simple oxides on GaN. A change of insulator within one group's values was 0.63 eV off, against 1.03 eV for predicting no change, but among the metal oxides alone it was hardly better than predicting no change. Barriers for electrons failed the same check (1.6 eV off, no better than no change), and oxynitrides, the interface's own dipole and the other properties are unchecked.", "properties": {"barrier for holes": {"bar": "missed, with an error in a change of 0.63 eV, where 0.5 was allowed and predicting no change gives 1.03", "least_change_taken_as_resolved": "0.65 eV"}}, "failed": {"barrier for electrons": "an error in a change of 1.63 eV, against a bar of 0.50 and 1.60 for predicting no change"}}, "known_limit": "Against 12 measured cases on GaN and SiC, ten of this method's conduction edges were within about 0.8 eV, as often high as low. MgO's was about 3 eV too low, and that of an oxide of Al and Ti 1.5 eV too high. So a change in the barrier for electrons between insulators was no better than predicting none.", "caveats": ["By our own rule, a cell is partly crystallised if its cations' strongest Bragg peak is over half a perfect crystal's. Glassy ones have 0.15 to 0.4 of it, and some lie between.", "The hybrid's gaps of these glasses can miss those of real films by about 2 eV either way. Silica's is 9.9 eV against a measured 8.9 (Afanas'ev and Stesmans, 2000), and MgO's barriers on GaN are 2.3 eV for holes and 0.1 for electrons, against a measured 1.2 and 2.8 (Supardan and colleagues, 2019)."], "against_photoemission": "This very pair wasn't compared. In the check's TiO₂ on GaN, the insulator's conduction edge over the channel's valence edge is 0.53 eV above one group's measured value, and the barrier for holes is 0.34 eV above one group's measured value. This design may miss by another amount.", "quench_ps": 14.1, "partly_crystallised": false, "strongest_bragg_peak_of_the_cations": 0.322, "barriers_ev": {"electrons": 0.951, "holes": 0.982}, "r2scan_gap_at_one_k_point_ev": 2.366, "largest_force_left_ev_angstrom": 0.366, "structure_from_learned_potential": {"lattice_angstrom": [[9.567, 5.524, 0.0], [-9.567, 5.524, 0.0], [0.0, 0.0, 46.399]], "sites_fractional": [["Ga", 0.0082, 0.5051, 0.6045], ["Ga", 0.1721, 0.8357, 0.602], ["Ga", 0.9993, 0.001, 0.6048], ["Ga", 0.1705, 0.3359, 0.6047], ["Ga", 0.3375, 0.6714, 0.6045], ["Ga", 0.3344, 0.1681, 0.6046], ["Ga", 0.504, 0.5018, 0.6049], ["Ga", 0.6669, 0.8338, 0.6035], ["Ga", 0.5065, 0.0099, 0.6063], ["Ga", 0.672, 0.3381, 0.6038], ["Ga", 0.8415, 0.6706, 0.6034], ["Ga", 0.8352, 0.168, 0.604], ["N", 0.173, 0.6702, 0.5894], ["N", 0.3392, 0.0053, 0.5904], ["N", 0.1672, 0.1678, 0.5915], ["N", 0.3384, 0.5036, 0.5909], ["N", 0.5021, 0.8404, 0.5916], ["N", 0.5015, 0.3341, 0.591], ["N", 0.6712, 0.6683, 0.5909], ["N", 0.8333, 0.0001, 0.5899], ["N", 0.6703, 0.1712, 0.5907], ["N", 0.8401, 0.5027, 0.5904], ["N", 0.0051, 0.8382, 0.5905], ["N", 0.003, 0.3346, 0.5912], ["Ga", 0.1675, 0.6667, 0.5481], ["Ga", 0.3349, 0.0012, 0.5487], ["Ga", 0.1666, 0.1667, 0.549], ["Ga", 0.3341, 0.5005, 0.5489], ["Ga", 0.4999, 0.8347, 0.5491], ["Ga", 0.5, 0.3333, 0.5489], ["Ga", 0.667, 0.6667, 0.5487], ["Ga", 0.8334, 0.0, 0.5484], ["Ga", 0.6667, 0.1668, 0.5488], ["Ga", 0.8345, 0.5001, 0.5485], ["Ga", 0.0005, 0.8343, 0.5484], ["Ga", 0.0003, 0.3334, 0.549], ["N", 0.0, 0.5, 0.5349], ["N", 0.1667, 0.8333, 0.5349], ["N", 0.0, 0.0, 0.5349], ["N", 0.1667, 0.3333, 0.5349], ["N", 0.3333, 0.6667, 0.5349], ["N", 0.3333, 0.1667, 0.5349], ["N", 0.5, 0.5, 0.5349], ["N", 0.6667, 0.8333, 0.5349], ["N", 0.5, 0.0, 0.5349], ["N", 0.6667, 0.3333, 0.5349], ["N", 0.8333, 0.6667, 0.5349], ["N", 0.8333, 0.1667, 0.5349], ["Ga", 0.0, 0.5, 0.4928], ["Ga", 0.1667, 0.8333, 0.4928], ["Ga", 0.0, 0.0, 0.4928], ["Ga", 0.1667, 0.3333, 0.4928], ["Ga", 0.3333, 0.6667, 0.4928], ["Ga", 0.3333, 0.1667, 0.4928], ["Ga", 0.5, 0.5, 0.4928], ["Ga", 0.6667, 0.8333, 0.4928], ["Ga", 0.5, 0.0, 0.4928], ["Ga", 0.6667, 0.3333, 0.4928], ["Ga", 0.8333, 0.6667, 0.4928], ["Ga", 0.8333, 0.1667, 0.4928], ["N", 0.1667, 0.6667, 0.479], ["N", 0.3333, 1.0, 0.479], ["N", 0.1667, 0.1667, 0.479], ["N", 0.3333, 0.5, 0.479], ["N", 0.5, 0.8333, 0.479], ["N", 0.5, 0.3333, 0.479], ["N", 0.6667, 0.6667, 0.479], ["N", 0.8333, 1.0, 0.479], ["N", 0.6667, 0.1667, 0.479], ["N", 0.8333, 0.5, 0.479], ["N", 0.0, 0.8333, 0.479], ["N", 1.0, 0.3333, 0.479], ["Ga", 0.1667, 0.6667, 0.4368], ["Ga", 0.3333, 1.0, 0.4368], ["Ga", 0.1667, 0.1667, 0.4368], ["Ga", 0.3333, 0.5, 0.4368], ["Ga", 0.5, 0.8333, 0.4368], ["Ga", 0.5, 0.3333, 0.4368], ["Ga", 0.6667, 0.6667, 0.4368], ["Ga", 0.8333, 1.0, 0.4368], ["Ga", 0.6667, 0.1667, 0.4368], ["Ga", 0.8333, 0.5, 0.4368], ["Ga", 0.0, 0.8333, 0.4368], ["Ga", 1.0, 0.3333, 0.4368], ["N", 0.0, 0.5, 0.423], ["N", 0.1667, 0.8333, 0.423], ["N", 0.0, 0.0, 0.423], ["N", 0.1667, 0.3333, 0.423], ["N", 0.3333, 0.6667, 0.423], ["N", 0.3333, 0.1667, 0.423], ["N", 0.5, 0.5, 0.423], ["N", 0.6667, 0.8333, 0.423], ["N", 0.5, 0.0, 0.423], ["N", 0.6667, 0.3333, 0.423], ["N", 0.8333, 0.6667, 0.423], ["N", 0.8333, 0.1667, 0.423], ["Ga", 0.0, 0.5, 0.3808], ["Ga", 0.1667, 0.8333, 0.3808], ["Ga", 0.0, 0.0, 0.3808], ["Ga", 0.1667, 0.3333, 0.3808], ["Ga", 0.3333, 0.6667, 0.3808], ["Ga", 0.3333, 0.1667, 0.3808], ["Ga", 0.5, 0.5, 0.3808], ["Ga", 0.6667, 0.8333, 0.3808], ["Ga", 0.5, 0.0, 0.3808], ["Ga", 0.6667, 0.3333, 0.3808], ["Ga", 0.8333, 0.6667, 0.3808], ["Ga", 0.8333, 0.1667, 0.3808], ["N", 0.1667, 0.6667, 0.367], ["N", 0.3333, 1.0, 0.367], ["N", 0.1667, 0.1667, 0.367], ["N", 0.3333, 0.5, 0.367], ["N", 0.5, 0.8333, 0.367], ["N", 0.5, 0.3333, 0.367], ["N", 0.6667, 0.6667, 0.367], ["N", 0.8333, 1.0, 0.367], ["N", 0.6667, 0.1667, 0.367], ["N", 0.8333, 0.5, 0.367], ["N", 0.0, 0.8333, 0.367], ["N", 1.0, 0.3333, 0.367], ["H", 0.3333, 1.0, 0.345], ["H", 0.1667, 0.1667, 0.345], ["H", 0.3333, 0.5, 0.345], ["H", 0.5, 0.8333, 0.345], ["H", 0.6667, 0.6667, 0.345], ["H", 0.6667, 0.1667, 0.345], ["H", 0.8333, 0.5, 0.345], ["H", 0.0, 0.8333, 0.345], ["H", 1.0, 0.3333, 0.345], ["Ga", 0.0012, 0.5025, 0.998], ["Ga", 0.1723, 0.8304, 0.0018], ["Ga", 0.9969, 0.006, 0.9982], ["Ga", 0.1701, 0.334, 0.0008], ["Ga", 0.3335, 0.6644, 0.0005], ["Ga", 0.3268, 0.1595, 0.0003], ["Ga", 0.4991, 0.5007, 0.0001], ["Ga", 0.6664, 0.84, 0.0001], ["Ga", 0.5, 0.0004, 0.0004], ["Ga", 0.6696, 0.3354, 0.0], ["Ga", 0.8348, 0.6713, 0.9974], ["Ga", 0.8321, 0.1695, 0.0023], ["N", 0.1661, 0.6624, 0.0145], ["N", 0.3343, 0.999, 0.0148], ["N", 0.1645, 0.1658, 0.0142], ["N", 0.3345, 0.4998, 0.0147], ["N", 0.4962, 0.8328, 0.014], ["N", 0.4985, 0.331, 0.0125], ["N", 0.6682, 0.6691, 0.0129], ["N", 0.8342, 0.0037, 0.0145], ["N", 0.6653, 0.1687, 0.0149], ["N", 0.8353, 0.5045, 0.0125], ["N", 0.003, 0.8377, 0.0115], ["N", 0.003, 0.3378, 0.0132], ["Ga", 0.1664, 0.6654, 0.0562], ["Ga", 0.3339, 0.0001, 0.0564], ["Ga", 0.1661, 0.1662, 0.056], ["Ga", 0.3337, 0.5001, 0.0563], ["Ga", 0.4994, 0.8332, 0.0559], ["Ga", 0.4998, 0.333, 0.0554], ["Ga", 0.6673, 0.667, 0.0553], ["Ga", 0.8339, 0.0003, 0.0562], ["Ga", 0.6662, 0.1669, 0.0564], ["Ga", 0.8342, 0.5012, 0.0552], ["Ga", 1.0, 0.8341, 0.0549], ["Ga", 0.001, 0.3349, 0.0557], ["N", 0.0, 0.5, 0.0698], ["N", 0.1667, 0.8333, 0.0698], ["N", 0.0, 0.0, 0.0698], ["N", 0.1667, 0.3333, 0.0698], ["N", 0.3333, 0.6667, 0.0698], ["N", 0.3333, 0.1667, 0.0698], ["N", 0.5, 0.5, 0.0698], ["N", 0.6667, 0.8333, 0.0698], ["N", 0.5, 0.0, 0.0698], ["N", 0.6667, 0.3333, 0.0698], ["N", 0.8333, 0.6667, 0.0698], ["N", 0.8333, 0.1667, 0.0698], ["Ga", 0.0, 0.5, 0.1119], ["Ga", 0.1667, 0.8333, 0.1119], ["Ga", 0.0, 0.0, 0.1119], ["Ga", 0.1667, 0.3333, 0.1119], ["Ga", 0.3333, 0.6667, 0.1119], ["Ga", 0.3333, 0.1667, 0.1119], ["Ga", 0.5, 0.5, 0.1119], ["Ga", 0.6667, 0.8333, 0.1119], ["Ga", 0.5, 0.0, 0.1119], ["Ga", 0.6667, 0.3333, 0.1119], ["Ga", 0.8333, 0.6667, 0.1119], ["Ga", 0.8333, 0.1667, 0.1119], ["N", 0.1667, 0.6667, 0.1257], ["N", 0.3333, 1.0, 0.1257], ["N", 0.1667, 0.1667, 0.1257], ["N", 0.3333, 0.5, 0.1257], ["N", 0.5, 0.8333, 0.1257], ["N", 0.5, 0.3333, 0.1257], ["N", 0.6667, 0.6667, 0.1257], ["N", 0.8333, 1.0, 0.1257], ["N", 0.6667, 0.1667, 0.1257], ["N", 0.8333, 0.5, 0.1257], ["N", 0.0, 0.8333, 0.1257], ["N", 1.0, 0.3333, 0.1257], ["Ga", 0.1667, 0.6667, 0.1679], ["Ga", 0.3333, 1.0, 0.1679], ["Ga", 0.1667, 0.1667, 0.1679], ["Ga", 0.3333, 0.5, 0.1679], ["Ga", 0.5, 0.8333, 0.1679], ["Ga", 0.5, 0.3333, 0.1679], ["Ga", 0.6667, 0.6667, 0.1679], ["Ga", 0.8333, 1.0, 0.1679], ["Ga", 0.6667, 0.1667, 0.1679], ["Ga", 0.8333, 0.5, 0.1679], ["Ga", 0.0, 0.8333, 0.1679], ["Ga", 1.0, 0.3333, 0.1679], ["N", 0.0, 0.5, 0.1817], ["N", 0.1667, 0.8333, 0.1817], ["N", 0.0, 0.0, 0.1817], ["N", 0.1667, 0.3333, 0.1817], ["N", 0.3333, 0.6667, 0.1817], ["N", 0.3333, 0.1667, 0.1817], ["N", 0.5, 0.5, 0.1817], ["N", 0.6667, 0.8333, 0.1817], ["N", 0.5, 0.0, 0.1817], ["N", 0.6667, 0.3333, 0.1817], ["N", 0.8333, 0.6667, 0.1817], ["N", 0.8333, 0.1667, 0.1817], ["Ga", 0.0, 0.5, 0.2239], ["Ga", 0.1667, 0.8333, 0.2239], ["Ga", 0.0, 0.0, 0.2239], ["Ga", 0.1667, 0.3333, 0.2239], ["Ga", 0.3333, 0.6667, 0.2239], ["Ga", 0.3333, 0.1667, 0.2239], ["Ga", 0.5, 0.5, 0.2239], ["Ga", 0.6667, 0.8333, 0.2239], ["Ga", 0.5, 0.0, 0.2239], ["Ga", 0.6667, 0.3333, 0.2239], ["Ga", 0.8333, 0.6667, 0.2239], ["Ga", 0.8333, 0.1667, 0.2239], ["N", 0.1667, 0.6667, 0.2377], ["N", 0.3333, 1.0, 0.2377], ["N", 0.1667, 0.1667, 0.2377], ["N", 0.3333, 0.5, 0.2377], ["N", 0.5, 0.8333, 0.2377], ["N", 0.5, 0.3333, 0.2377], ["N", 0.6667, 0.6667, 0.2377], ["N", 0.8333, 1.0, 0.2377], ["N", 0.6667, 0.1667, 0.2377], ["N", 0.8333, 0.5, 0.2377], ["N", 0.0, 0.8333, 0.2377], ["N", 1.0, 0.3333, 0.2377], ["H", 0.3333, 1.0, 0.2597], ["H", 0.1667, 0.1667, 0.2597], ["H", 0.3333, 0.5, 0.2597], ["H", 0.5, 0.8333, 0.2597], ["H", 0.6667, 0.6667, 0.2597], ["H", 0.6667, 0.1667, 0.2597], ["H", 0.8333, 0.5, 0.2597], ["H", 0.0, 0.8333, 0.2597], ["H", 1.0, 0.3333, 0.2597], ["O", 0.1932, 0.8427, 0.6414], ["O", 0.3478, 0.5195, 0.687], ["O", 0.1577, 0.4801, 0.9171], ["O", 0.5425, 0.5216, 0.7961], ["O", 0.0087, 0.5305, 0.9576], ["O", 0.0381, 0.2584, 0.6976], ["Ti", 0.8147, 0.9934, 0.6595], ["O", 0.8281, 0.9938, 0.6991], ["O", 0.8318, 0.4269, 0.884], ["O", 0.996, 0.025, 0.958], ["Ti", 0.455, 0.7413, 0.8852], ["O", 0.3077, 0.63, 0.9606], ["Ti", 0.4912, 0.4846, 0.8838], ["O", 0.7071, 0.9672, 0.8232], ["O", 0.4539, 0.7023, 0.8053], ["Ti", 0.0127, 0.0867, 0.7163], ["Ti", 0.199, 0.5065, 0.6633], ["O", 0.5241, 0.5014, 0.6447], ["Ti", 0.1782, 0.6726, 0.9374], ["Y", 0.0532, 0.2824, 0.7847], ["Y", 0.8226, 0.0199, 0.8674], ["O", 0.9668, 0.8935, 0.7231], ["O", 0.6404, 0.3483, 0.8152], ["O", 0.5417, 0.7966, 0.6997], ["O", 0.3284, 0.7707, 0.9084], ["O", 0.6643, 0.6581, 0.6866], ["O", 0.9762, 0.373, 0.7467], ["O", 0.656, 0.8322, 0.6438], ["O", 0.2601, 0.8102, 0.7957], ["Ti", 0.9592, 0.3558, 0.7088], ["O", 0.3393, 0.3506, 0.9071], ["O", 0.2014, 0.8183, 0.9622], ["O", 0.215, 0.9029, 0.6941], ["O", 0.7623, 0.1402, 0.9085], ["O", 0.8777, 0.5845, 0.8133], ["O", 0.8243, 0.2188, 0.8539], ["Y", 0.4672, 0.3014, 0.937], ["Ti", 0.6522, 0.8061, 0.8029], ["Ti", 0.6848, 0.5371, 0.8196], ["O", 0.3188, 0.1526, 0.6451], ["O", 0.3042, 0.1293, 0.9611], ["O", 0.8325, 0.5627, 0.6952], ["Ti", 0.5128, 0.6853, 0.6723], ["O", 0.6404, 0.8454, 0.8892], ["Y", 0.2339, 0.8616, 0.8775], ["O", 0.5209, 0.027, 0.9609], ["O", 0.4215, 0.5859, 0.8611], ["O", 0.0932, 0.5294, 0.6943], ["Ti", 0.9656, 0.7998, 0.8282], ["Ti", 0.706, 0.2385, 0.8818], ["O", 0.7005, 0.3794, 0.748], ["Ti", 0.4227, 0.3924, 0.7647], ["Y", 0.8974, 0.4963, 0.7702], ["Y", 0.9631, 0.4794, 0.8427], ["O", 0.2726, 0.0385, 0.8344], ["O", 0.503, 0.049, 0.6463], ["Ti", 0.6638, 0.1581, 0.9425], ["O", 0.4573, 0.6123, 0.9125], ["Ti", 0.2998, 0.0797, 0.7216], ["O", 0.4863, 0.4972, 0.9602], ["O", 0.4682, 0.0808, 0.7976], ["Ti", 0.4533, 0.2202, 0.828], ["Y", 0.0442, 0.6929, 0.6771], ["O", 0.5799, 0.3771, 0.6901], ["Ti", 0.296, 0.4821, 0.9364], ["Y", 0.7142, 0.7924, 0.7272], ["Y", 0.9871, 0.1996, 0.9343], ["Y", 0.6543, 0.702, 0.9373], ["Ti", 0.2804, 0.9812, 0.7949], ["O", 0.6421, 0.5431, 0.8557], ["O", 0.0087, 0.1289, 0.8933], ["O", 0.3884, 0.8168, 0.854], ["O", 0.228, 0.9812, 0.7547], ["O", 0.7703, 0.2659, 0.6943], ["O", 0.0621, 0.5335, 0.6424], ["O", 0.2204, 0.0258, 0.8987], ["O", 0.1769, 0.5411, 0.8243], ["O", 0.6896, 0.8666, 0.768], ["O", 0.8273, 0.1951, 0.9629], ["Ti", 0.6886, 0.4995, 0.7262], ["O", 0.8321, 0.681, 0.9568], ["O", 0.6657, 0.8591, 0.9619], ["O", 0.1804, 0.3303, 0.9606], ["O", 0.4477, 0.1149, 0.6948], ["O", 0.1327, 0.2585, 0.8271], ["O", 0.7758, 0.7467, 0.816], ["O", 0.6828, 0.3574, 0.6436], ["O", 0.8142, 0.6625, 0.7507], ["O", 0.193, 0.3558, 0.6445], ["O", 0.5786, 0.2114, 0.9122], ["O", 0.065, 0.7276, 0.8489], ["Y", 0.3532, 0.3289, 0.6776], ["O", 0.5472, 0.5322, 0.7378], ["Ti", 0.01, 0.8113, 0.7534], ["Y", 0.6869, 0.1584, 0.8151], ["O", 0.6294, 0.506, 0.9106], ["O", 0.9591, 0.9874, 0.6437], ["O", 0.0502, 0.8735, 0.7939], ["O", 0.6785, 0.3351, 0.9591], ["O", 0.8606, 0.6583, 0.6429], ["Ti", 0.62, 0.232, 0.6751], ["Ti", 0.3222, 0.9985, 0.6622], ["Ti", 0.7045, 0.54, 0.6646], ["O", 0.0559, 0.6873, 0.7454], ["O", 0.3744, 0.2576, 0.7961], ["O", 0.0645, 0.7166, 0.9138], ["O", 0.386, 0.2573, 0.7357], ["O", 0.8117, 0.1381, 0.6431], ["O", 0.8965, 0.3405, 0.8019], ["Ti", 0.3151, 0.7213, 0.8202], ["O", 0.1889, 0.1298, 0.7002], ["O", 0.5626, 0.1614, 0.8538], ["Y", 0.3358, 0.4477, 0.8224], ["O", 0.2769, 0.4147, 0.7728], ["Y", 0.1727, 0.1451, 0.8651], ["Y", 0.1269, 0.9475, 0.9395], ["Y", 0.8466, 0.5299, 0.928], ["O", 0.3507, 0.6633, 0.6448], ["O", 0.4008, 0.3221, 0.8537], ["O", 0.0111, 0.1259, 0.7523], ["O", 0.9743, 0.9385, 0.8506]]}, "structure_after_r2scan": {"lattice_angstrom": [[9.567, 5.524, 0.0], [-9.567, 5.524, 0.0], [0.0, 0.0, 46.399]], "sites_fractional": [["Ga", 0.006, 0.5049, 0.6048], ["Ga", 0.168, 0.8344, 0.604], ["Ga", 0.9996, 0.0012, 0.605], ["Ga", 0.1688, 0.3357, 0.6045], ["Ga", 0.336, 0.6702, 0.6036], ["Ga", 0.3345, 0.1664, 0.6054], ["Ga", 0.5027, 0.5018, 0.605], ["Ga", 0.6658, 0.832, 0.6031], ["Ga", 0.5023, 0.003, 0.6043], ["Ga", 0.6703, 0.3373, 0.6055], ["Ga", 0.8387, 0.6703, 0.6041], ["Ga", 0.8335, 0.1676, 0.6045], ["N", 0.171, 0.6709, 0.59], ["N", 0.3346, 0.002, 0.5905], ["N", 0.168, 0.168, 0.5918], ["N", 0.3368, 0.5025, 0.5906], ["N", 0.5016, 0.8364, 0.5905], ["N", 0.5012, 0.3339, 0.5916], ["N", 0.6695, 0.667, 0.5907], ["N", 0.8329, 0.0001, 0.5902], ["N", 0.6684, 0.1708, 0.5912], ["N", 0.8376, 0.5021, 0.5912], ["N", 0.0028, 0.8372, 0.5908], ["N", 0.0013, 0.3344, 0.5913], ["Ga", 0.1672, 0.6673, 0.5485], ["Ga", 0.3334, 0.0004, 0.5488], ["Ga", 0.1669, 0.1667, 0.5492], ["Ga", 0.3341, 0.5003, 0.5487], ["Ga", 0.5, 0.834, 0.5485], ["Ga", 0.5001, 0.3332, 0.5493], ["Ga", 0.667, 0.6664, 0.5487], ["Ga", 0.8335, 0.0002, 0.5486], ["Ga", 0.667, 0.1675, 0.549], ["Ga", 0.8339, 0.4999, 0.549], ["Ga", 0.0004, 0.834, 0.5488], ["Ga", 0.0001, 0.3335, 0.5491], ["N", 0.0, 0.5, 0.5349], ["N", 0.1667, 0.8333, 0.5349], ["N", 0.0, 0.0, 0.5349], ["N", 0.1667, 0.3333, 0.5349], ["N", 0.3333, 0.6667, 0.5349], ["N", 0.3333, 0.1667, 0.5349], ["N", 0.5, 0.5, 0.5349], ["N", 0.6667, 0.8333, 0.5349], ["N", 0.5, 0.0, 0.5349], ["N", 0.6667, 0.3333, 0.5349], ["N", 0.8333, 0.6667, 0.5349], ["N", 0.8333, 0.1667, 0.5349], ["Ga", 0.0, 0.5, 0.4928], ["Ga", 0.1667, 0.8333, 0.4928], ["Ga", 0.0, 0.0, 0.4928], ["Ga", 0.1667, 0.3333, 0.4928], ["Ga", 0.3333, 0.6667, 0.4928], ["Ga", 0.3333, 0.1667, 0.4928], ["Ga", 0.5, 0.5, 0.4928], ["Ga", 0.6667, 0.8333, 0.4928], ["Ga", 0.5, 0.0, 0.4928], ["Ga", 0.6667, 0.3333, 0.4928], ["Ga", 0.8333, 0.6667, 0.4928], ["Ga", 0.8333, 0.1667, 0.4928], ["N", 0.1667, 0.6667, 0.479], ["N", 0.3333, 1.0, 0.479], ["N", 0.1667, 0.1667, 0.479], ["N", 0.3333, 0.5, 0.479], ["N", 0.5, 0.8333, 0.479], ["N", 0.5, 0.3333, 0.479], ["N", 0.6667, 0.6667, 0.479], ["N", 0.8333, 1.0, 0.479], ["N", 0.6667, 0.1667, 0.479], ["N", 0.8333, 0.5, 0.479], ["N", 0.0, 0.8333, 0.479], ["N", 1.0, 0.3333, 0.479], ["Ga", 0.1667, 0.6667, 0.4368], ["Ga", 0.3333, 1.0, 0.4368], ["Ga", 0.1667, 0.1667, 0.4368], ["Ga", 0.3333, 0.5, 0.4368], ["Ga", 0.5, 0.8333, 0.4368], ["Ga", 0.5, 0.3333, 0.4368], ["Ga", 0.6667, 0.6667, 0.4368], ["Ga", 0.8333, 1.0, 0.4368], ["Ga", 0.6667, 0.1667, 0.4368], ["Ga", 0.8333, 0.5, 0.4368], ["Ga", 0.0, 0.8333, 0.4368], ["Ga", 1.0, 0.3333, 0.4368], ["N", 0.0, 0.5, 0.423], ["N", 0.1667, 0.8333, 0.423], ["N", 0.0, 0.0, 0.423], ["N", 0.1667, 0.3333, 0.423], ["N", 0.3333, 0.6667, 0.423], ["N", 0.3333, 0.1667, 0.423], ["N", 0.5, 0.5, 0.423], ["N", 0.6667, 0.8333, 0.423], ["N", 0.5, 0.0, 0.423], ["N", 0.6667, 0.3333, 0.423], ["N", 0.8333, 0.6667, 0.423], ["N", 0.8333, 0.1667, 0.423], ["Ga", 0.0, 0.5, 0.3808], ["Ga", 0.1667, 0.8333, 0.3808], ["Ga", 0.0, 0.0, 0.3808], ["Ga", 0.1667, 0.3333, 0.3808], ["Ga", 0.3333, 0.6667, 0.3808], ["Ga", 0.3333, 0.1667, 0.3808], ["Ga", 0.5, 0.5, 0.3808], ["Ga", 0.6667, 0.8333, 0.3808], ["Ga", 0.5, 0.0, 0.3808], ["Ga", 0.6667, 0.3333, 0.3808], ["Ga", 0.8333, 0.6667, 0.3808], ["Ga", 0.8333, 0.1667, 0.3808], ["N", 0.1667, 0.6667, 0.367], ["N", 0.3333, 1.0, 0.367], ["N", 0.1667, 0.1667, 0.367], ["N", 0.3333, 0.5, 0.367], ["N", 0.5, 0.8333, 0.367], ["N", 0.5, 0.3333, 0.367], ["N", 0.6667, 0.6667, 0.367], ["N", 0.8333, 1.0, 0.367], ["N", 0.6667, 0.1667, 0.367], ["N", 0.8333, 0.5, 0.367], ["N", 0.0, 0.8333, 0.367], ["N", 1.0, 0.3333, 0.367], ["H", 0.3333, 1.0, 0.345], ["H", 0.1667, 0.1667, 0.345], ["H", 0.3333, 0.5, 0.345], ["H", 0.5, 0.8333, 0.345], ["H", 0.6667, 0.6667, 0.345], ["H", 0.6667, 0.1667, 0.345], ["H", 0.8333, 0.5, 0.345], ["H", 0.0, 0.8333, 0.345], ["H", 1.0, 0.3333, 0.345], ["Ga", 0.9983, 0.4992, 0.9985], ["Ga", 0.1694, 0.828, 0.002], ["Ga", 0.9949, 0.0026, 0.9984], ["Ga", 0.1676, 0.3297, 0.0014], ["Ga", 0.3297, 0.6595, 0.9999], ["Ga", 0.3234, 0.1554, 0.0005], ["Ga", 0.497, 0.4983, 0.0003], ["Ga", 0.6639, 0.8353, 0.9999], ["Ga", 0.4979, 0.9968, 0.0011], ["Ga", 0.6682, 0.3322, 0.0004], ["Ga", 0.8302, 0.667, 0.997], ["Ga", 0.8309, 0.1665, 0.002], ["N", 0.1642, 0.6602, 0.0144], ["N", 0.3322, 0.9956, 0.0149], ["N", 0.1623, 0.1619, 0.0148], ["N", 0.3321, 0.4971, 0.0148], ["N", 0.4932, 0.8282, 0.0139], ["N", 0.4963, 0.3277, 0.0125], ["N", 0.6658, 0.6658, 0.0133], ["N", 0.8315, 0.0003, 0.0144], ["N", 0.6641, 0.1655, 0.015], ["N", 0.8332, 0.5019, 0.0127], ["N", 0.9998, 0.8335, 0.0114], ["N", 0.0008, 0.3349, 0.0134], ["Ga", 0.1664, 0.6652, 0.0561], ["Ga", 0.3336, 0.9998, 0.0565], ["Ga", 0.1657, 0.1657, 0.0562], ["Ga", 0.3334, 0.5, 0.0563], ["Ga", 0.499, 0.8324, 0.0558], ["Ga", 0.4994, 0.3325, 0.0553], ["Ga", 0.6671, 0.6667, 0.0553], ["Ga", 0.8334, 0.9999, 0.056], ["Ga", 0.6662, 0.1666, 0.0565], ["Ga", 0.8338, 0.5011, 0.0552], ["Ga", 0.9992, 0.8334, 0.0548], ["Ga", 0.0005, 0.3344, 0.0557], ["N", 0.0, 0.5, 0.0698], ["N", 0.1667, 0.8333, 0.0698], ["N", 0.0, 0.0, 0.0698], ["N", 0.1667, 0.3333, 0.0698], ["N", 0.3333, 0.6667, 0.0698], ["N", 0.3333, 0.1667, 0.0698], ["N", 0.5, 0.5, 0.0698], ["N", 0.6667, 0.8333, 0.0698], ["N", 0.5, 0.0, 0.0698], ["N", 0.6667, 0.3333, 0.0698], ["N", 0.8333, 0.6667, 0.0698], ["N", 0.8333, 0.1667, 0.0698], ["Ga", 0.0, 0.5, 0.1119], ["Ga", 0.1667, 0.8333, 0.1119], ["Ga", 0.0, 0.0, 0.1119], ["Ga", 0.1667, 0.3333, 0.1119], ["Ga", 0.3333, 0.6667, 0.1119], ["Ga", 0.3333, 0.1667, 0.1119], ["Ga", 0.5, 0.5, 0.1119], ["Ga", 0.6667, 0.8333, 0.1119], ["Ga", 0.5, 0.0, 0.1119], ["Ga", 0.6667, 0.3333, 0.1119], ["Ga", 0.8333, 0.6667, 0.1119], ["Ga", 0.8333, 0.1667, 0.1119], ["N", 0.1667, 0.6667, 0.1257], ["N", 0.3333, 1.0, 0.1257], ["N", 0.1667, 0.1667, 0.1257], ["N", 0.3333, 0.5, 0.1257], ["N", 0.5, 0.8333, 0.1257], ["N", 0.5, 0.3333, 0.1257], ["N", 0.6667, 0.6667, 0.1257], ["N", 0.8333, 1.0, 0.1257], ["N", 0.6667, 0.1667, 0.1257], ["N", 0.8333, 0.5, 0.1257], ["N", 0.0, 0.8333, 0.1257], ["N", 1.0, 0.3333, 0.1257], ["Ga", 0.1667, 0.6667, 0.1679], ["Ga", 0.3333, 1.0, 0.1679], ["Ga", 0.1667, 0.1667, 0.1679], ["Ga", 0.3333, 0.5, 0.1679], ["Ga", 0.5, 0.8333, 0.1679], ["Ga", 0.5, 0.3333, 0.1679], ["Ga", 0.6667, 0.6667, 0.1679], ["Ga", 0.8333, 1.0, 0.1679], ["Ga", 0.6667, 0.1667, 0.1679], ["Ga", 0.8333, 0.5, 0.1679], ["Ga", 0.0, 0.8333, 0.1679], ["Ga", 1.0, 0.3333, 0.1679], ["N", 0.0, 0.5, 0.1817], ["N", 0.1667, 0.8333, 0.1817], ["N", 0.0, 0.0, 0.1817], ["N", 0.1667, 0.3333, 0.1817], ["N", 0.3333, 0.6667, 0.1817], ["N", 0.3333, 0.1667, 0.1817], ["N", 0.5, 0.5, 0.1817], ["N", 0.6667, 0.8333, 0.1817], ["N", 0.5, 0.0, 0.1817], ["N", 0.6667, 0.3333, 0.1817], ["N", 0.8333, 0.6667, 0.1817], ["N", 0.8333, 0.1667, 0.1817], ["Ga", 0.0, 0.5, 0.2239], ["Ga", 0.1667, 0.8333, 0.2239], ["Ga", 0.0, 0.0, 0.2239], ["Ga", 0.1667, 0.3333, 0.2239], ["Ga", 0.3333, 0.6667, 0.2239], ["Ga", 0.3333, 0.1667, 0.2239], ["Ga", 0.5, 0.5, 0.2239], ["Ga", 0.6667, 0.8333, 0.2239], ["Ga", 0.5, 0.0, 0.2239], ["Ga", 0.6667, 0.3333, 0.2239], ["Ga", 0.8333, 0.6667, 0.2239], ["Ga", 0.8333, 0.1667, 0.2239], ["N", 0.1667, 0.6667, 0.2377], ["N", 0.3333, 1.0, 0.2377], ["N", 0.1667, 0.1667, 0.2377], ["N", 0.3333, 0.5, 0.2377], ["N", 0.5, 0.8333, 0.2377], ["N", 0.5, 0.3333, 0.2377], ["N", 0.6667, 0.6667, 0.2377], ["N", 0.8333, 1.0, 0.2377], ["N", 0.6667, 0.1667, 0.2377], ["N", 0.8333, 0.5, 0.2377], ["N", 0.0, 0.8333, 0.2377], ["N", 1.0, 0.3333, 0.2377], ["H", 0.3333, 1.0, 0.2597], ["H", 0.1667, 0.1667, 0.2597], ["H", 0.3333, 0.5, 0.2597], ["H", 0.5, 0.8333, 0.2597], ["H", 0.6667, 0.6667, 0.2597], ["H", 0.6667, 0.1667, 0.2597], ["H", 0.8333, 0.5, 0.2597], ["H", 0.0, 0.8333, 0.2597], ["H", 1.0, 0.3333, 0.2597], ["O", 0.1767, 0.846, 0.6438], ["O", 0.3419, 0.5227, 0.6867], ["O", 0.1327, 0.4296, 0.9168], ["O", 0.4982, 0.4507, 0.798], ["O", 0.0012, 0.5239, 0.9582], ["O", 0.0464, 0.24, 0.6983], ["Ti", 0.8153, 0.9903, 0.6585], ["O", 0.8316, 0.9799, 0.6982], ["O", 0.8176, 0.4039, 0.8841], ["O", 0.9924, 0.0184, 0.9586], ["Ti", 0.4309, 0.7105, 0.884], ["O", 0.2903, 0.6138, 0.9604], ["Ti", 0.4719, 0.4557, 0.8836], ["O", 0.6794, 0.9321, 0.8272], ["O", 0.4366, 0.6688, 0.8033], ["Ti", 0.0216, 0.0609, 0.7129], ["Ti", 0.1923, 0.5099, 0.6624], ["O", 0.518, 0.5075, 0.6451], ["Ti", 0.1657, 0.6669, 0.9389], ["Y", 0.0214, 0.2174, 0.7824], ["Y", 0.7982, 0.9951, 0.8694], ["O", 0.0191, 0.8881, 0.7109], ["O", 0.6104, 0.3001, 0.8162], ["O", 0.5224, 0.8048, 0.697], ["O", 0.3044, 0.7382, 0.9073], ["O", 0.6433, 0.6558, 0.6902], ["O", 0.984, 0.3497, 0.7475], ["O", 0.6587, 0.8287, 0.6434], ["O", 0.2186, 0.7665, 0.7947], ["Ti", 0.969, 0.3413, 0.7091], ["O", 0.3322, 0.3289, 0.9086], ["O", 0.1943, 0.8144, 0.9621], ["O", 0.2514, 0.8934, 0.6959], ["O", 0.748, 0.121, 0.9087], ["O", 0.8515, 0.5437, 0.8123], ["O", 0.805, 0.1955, 0.854], ["Y", 0.4667, 0.297, 0.9391], ["Ti", 0.6318, 0.7866, 0.8032], ["Ti", 0.6582, 0.4896, 0.8187], ["O", 0.3298, 0.1541, 0.6459], ["O", 0.2998, 0.121, 0.9614], ["O", 0.8211, 0.5677, 0.6954], ["Ti", 0.5021, 0.6847, 0.6712], ["O", 0.616, 0.8191, 0.89], ["Y", 0.2043, 0.8264, 0.8757], ["O", 0.5163, 0.0188, 0.9616], ["O", 0.4015, 0.5522, 0.8606], ["O", 0.0866, 0.5187, 0.6955], ["Ti", 0.9322, 0.7626, 0.8262], ["Ti", 0.6878, 0.2158, 0.8824], ["O", 0.7278, 0.4283, 0.7522], ["Ti", 0.4047, 0.3368, 0.766], ["Y", 0.9226, 0.4861, 0.7711], ["Y", 0.9403, 0.4418, 0.8423], ["O", 0.2475, 0.9911, 0.8368], ["O", 0.4908, 0.0144, 0.6439], ["Ti", 0.659, 0.1482, 0.943], ["O", 0.4382, 0.5877, 0.9119], ["Ti", 0.3099, 0.0584, 0.7224], ["O", 0.4802, 0.4909, 0.9607], ["O", 0.444, 0.0197, 0.8004], ["Ti", 0.4246, 0.1753, 0.8312], ["Y", 0.0428, 0.7097, 0.6832], ["O", 0.5721, 0.3826, 0.6927], ["Ti", 0.2808, 0.4627, 0.9365], ["Y", 0.6788, 0.815, 0.7268], ["Y", 0.9842, 0.1921, 0.9332], ["Y", 0.6406, 0.6899, 0.9355], ["Ti", 0.2616, 0.9558, 0.7948], ["O", 0.6203, 0.5002, 0.8548], ["O", 0.9894, 0.0917, 0.8943], ["O", 0.3579, 0.7769, 0.8526], ["O", 0.2103, 0.9552, 0.7546], ["O", 0.7799, 0.2732, 0.6986], ["O", 0.0549, 0.5307, 0.643], ["O", 0.2003, 0.9969, 0.8966], ["O", 0.1577, 0.5132, 0.8239], ["O", 0.6687, 0.8773, 0.7703], ["O", 0.8252, 0.1878, 0.9626], ["Ti", 0.6871, 0.5252, 0.7286], ["O", 0.8167, 0.6666, 0.9566], ["O", 0.6565, 0.8439, 0.9617], ["O", 0.1752, 0.3153, 0.9619], ["O", 0.4641, 0.1132, 0.6933], ["O", 0.0998, 0.2184, 0.8261], ["O", 0.738, 0.7011, 0.8126], ["O", 0.6791, 0.3627, 0.6455], ["O", 0.7927, 0.7103, 0.7443], ["O", 0.1895, 0.3575, 0.6444], ["O", 0.5721, 0.2029, 0.9136], ["O", 0.0266, 0.6922, 0.8488], ["Y", 0.3445, 0.33, 0.6759], ["O", 0.511, 0.4844, 0.7404], ["Ti", 0.9976, 0.8185, 0.7498], ["Y", 0.6655, 0.1254, 0.8151], ["O", 0.6191, 0.4931, 0.9104], ["O", 0.9674, 0.996, 0.6442], ["O", 0.0225, 0.8449, 0.7928], ["O", 0.6765, 0.3282, 0.9598], ["O", 0.8472, 0.6666, 0.6439], ["Ti", 0.6303, 0.2575, 0.6803], ["Ti", 0.3358, 0.993, 0.6616], ["Ti", 0.6985, 0.5489, 0.6659], ["O", 0.0177, 0.6756, 0.7422], ["O", 0.3322, 0.1756, 0.7977], ["O", 0.0486, 0.7002, 0.9143], ["O", 0.4257, 0.2067, 0.744], ["O", 0.8145, 0.1397, 0.6439], ["O", 0.8789, 0.3007, 0.8005], ["Ti", 0.2949, 0.6927, 0.8174], ["O", 0.2237, 0.1487, 0.7059], ["O", 0.538, 0.123, 0.8561], ["Y", 0.3018, 0.4094, 0.8219], ["O", 0.2446, 0.3421, 0.7729], ["Y", 0.1385, 0.0996, 0.8626], ["Y", 0.1213, 0.9441, 0.9386], ["Y", 0.8345, 0.5173, 0.9273], ["O", 0.3465, 0.6648, 0.6438], ["O", 0.369, 0.2826, 0.8535], ["O", 0.9845, 0.0467, 0.75], ["O", 0.9364, 0.9001, 0.8489]]}, "definitions": "The barrier for holes is the channel's valence edge less the insulator's, and that for electrons is the insulator's conduction edge less the channel's. By our own rule, the glass's valence edge passes over one filled level for every 20 anions, which in oxides usually puts it 0.2 to 0.7 eV under the highest, and with nitrogen can put it further. Its conduction edge passes over up to as many empty levels that are spread over fewer than ten atoms.", "run_times": ["r²SCAN and HSE06 on the channel's crystal (4 atoms): 11 s on 16 vCPUs (Intel Xeon).", "melt, quench and vibrations of the glass with PET-MAD, 6 runs (98 atoms): 1,936 to 2,183 s each on 4 vCPUs (AMD EPYC).", "r²SCAN relaxation of the glass in the DFT code, 6 runs (98 atoms): 217 to 572 s each on 16 vCPUs (AMD EPYC, Intel Xeon).", "levels of the glass in the DFT code, once with HSE06 and twice with dielectric-dependent PBE0, 6 runs (98 atoms): 278 to 451 s each on 16 vCPUs (AMD EPYC).", "melt and quench of the insulator on the channel with PET-MAD, 10 runs (289 atoms): 900 to 3,690 s each on 16 vCPUs (AMD EPYC, Intel Xeon).", "r²SCAN relaxation of the stack in the DFT code, 10 runs (379 atoms): 328 to 873 s each on 16 vCPUs (AMD EPYC, Intel Xeon)."]}